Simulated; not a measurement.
{"formula": "Sc2CrRh5B2", "space_group": "P4/mbm", "property": "relaxed structure and formation energy", "method": {"name": "r²SCAN", "program": "dft", "known_error": "On magnetic metals in our tests, it missed measured formation enthalpies by 0.08 eV per atom and volumes by 2% on average. Its competing phases and elements may have used one too. Put on one zero, their energies agreed within 0.13 meV per atom in nine of ten, but about one magnetic run in fifty ended in another state."}, "notes": ["A learned potential took the relaxation's first steps, and DFT finished it. No distortion of lower symmetry was looked for, except any that an order of spins or orbitals brings, so the crystal may be unstable against one.", "The hull is built from a list of measured and predicted phases of these elements, in the same method. Most of those were relaxed by a learned potential and then loosely by DFT, which in a few left the potential's cell as it was.", "In our tests the cohesive energies of 22 transition metals missed by 0.4 eV per atom on average, and a compound carries its elements' errors in proportion.", "The states at the Fermi level are averaged over about 0.1 eV.", "A label such as Rh1 counts that element's sites, in the structure's order.", "Our list of phases has no other structure of this formula, so none was compared.", "r²SCAN puts the magnetic metals Cr, Fe and Co too low in energy beside many of their compounds, so one that has been made can seem unstable, most of all where that element is among its competing phases. In our tests, the formation energies of CoSb, Co₂P, Zr₂Co, HfCo₂, FeGe, FeSi and Cr₃Si lay about 0.1 to 0.2 eV per atom above measured ones, but those of Pt's alloys with Cr or Fe (CrPt₃, FePt, FePt₃ and Fe₃Pt) lay about as far below.", "r²SCAN can give a metal moments that are too large, or that the real one lacks, and can choose the wrong order."], "caution": "Some of these results are doubtful; see the notes after them.", "values": {"formation_energy_eV_per_atom": -0.767, "energy_above_hull_meV_per_atom": 0, "cohesive_energy_eV_per_atom": 5.88, "band_gap_eV": 0.0, "states_at_fermi_level_per_eV_per_atom": 0.33, "unenhanced_sommerfeld_coefficient_mJ_per_K2_per_mol_of_atoms": 0.77, "density_g_per_cm3": 8.48, "volume_Å3_per_atom": 13.28, "magnetic_order": "antiferromagnetic", "kind_of_order_is_decided_in_this_method": true, "net_moment_μB_per_formula_unit": 0.0, "dimensions_of_bonding": 3, "is_polar": false, "nearest_neighbours_Å": {"Rh–B": 2.16, "Cr–Rh": 2.64, "Sc–B": 2.64}, "neighbours": {"Sc": "3 B (1 at 2.64 and 2 at 2.85 Å), 10 Rh (2 at 2.78, 4 at 2.84 and 4 at 2.93 Å) and 2 Sc at 3.04 Å", "Cr": "8 Rh at 2.64 Å and 2 Cr at 3.04 Å", "Rh1": "4 B at 2.24 Å, 6 Rh (4 at 2.70 and 2 at 3.04 Å) and 4 Sc at 2.78 Å", "Rh2": "2 B at 2.16 Å (89° apart), 2 Cr at 2.64 Å, 6 Rh at 2.70 to 3.05 Å and 4 Sc (2 at 2.84 and 2 at 2.93 Å)", "B": "6 Rh (4 at 2.16 and 2 at 2.24 Å) and 3 Sc (1 at 2.64 and 2 at 2.85 Å)"}, "shortest_distances_of_other_pairs_Å": {"Sc–Cr": 3.45}, "lowest_mixture_of_other_formulas": [{"formula": "Sc2Rh6B", "space_group": "Fm-3m", "share_of_atoms": 0.562, "formation_energy_eV_per_atom": -0.808, "structure_is_from": "OQMD"}, {"formula": "Sc3Rh5B2", "space_group": "P4/mbm", "share_of_atoms": 0.25, "formation_energy_eV_per_atom": -0.943, "structure_is_from": "the Materials Project"}, {"formula": "CrB", "space_group": "I4_1/amd", "share_of_atoms": 0.175, "formation_energy_eV_per_atom": -0.424, "structure_is_from": "the Materials Project"}, {"formula": "Cr", "share_of_atoms": 0.013}], "energy_above_that_mixture_meV_per_atom": -2}, "measured": ["Measured at an unlisted temperature: a = 9.337 Å and c = 3.058 Å (Nagelschmitz et al., Zeitschrift für anorganische und allgemeine Chemie, 2001; COD 1510642). The relaxed volume is 0.4% smaller. In the measured cell, the relaxed fractional coordinates put every atom within 0.03 Å of its measured place.", "Measured: volume 13.33 Å³/atom (diffraction)."], "structure": {"cell": {"a": 9.343, "c": 3.043}, "sites": [["Sc", "4g", 0.176, 0.676, 0], ["Cr", "2a", 0, 0, 0], ["Rh", "2c", 0, 0.5, 0.5], ["Rh", "8j", 0.0709, 0.22, 0.5], ["B", "4g", 0.3758, 0.8758, 0]], "relaxed_in": "r²SCAN", "before_relaxation": {"source": "a measured one from the Crystallography Open Database", "space_group": "P4/mbm", "cell": {"a": 9.337, "c": 3.058}, "sites": [["Sc", "4g", 0.1753, 0.6753, 0], ["Cr", "2a", 0, 0, 0], ["Rh", "2c", 0, 0.5, 0.5], ["Rh", "8j", 0.0707, 0.2196, 0.5], ["B", "4g", 0.378, 0.878, 0]]}}, "notes_on_the_results": {"notes": ["The formation energy is relative to hcp Sc (ferromagnetic in r²SCAN, unlike the real metal; the moments lower it by about 40 meV per atom), antiferromagnetic bcc Cr, fcc Rh and α-rhombohedral B.", "The relaxed crystal is itself among the listed phases, one from the Materials Project, and the Materials Project or the COD lists a sample in its space group.", "A non-collinear magnetic order, of which none was calculated, is likely to be lower."]}, "run_times": {"relaxation_and_ground_state": ["r²SCAN single point, 2 runs (20 atoms): 17 s (162 k-points, light settings) and 34 s (32 k-points, spin-polarised) on 4 vCPUs (Intel Xeon).", "r²SCAN single point, 16 runs (spin-polarised): from 12 s (20 atoms, 180 k-points, light settings) to 1.8 min (40 atoms, 160 k-points) on 16 vCPUs (AMD EPYC), summing to 11 min.", "r²SCAN relaxation, 3 runs (spin-polarised, 5 steps): from 23 s (20 atoms, 144 k-points) to 2.2 min (40 atoms, 72 k-points) on 16 vCPUs (AMD EPYC), summing to 3.4 min.", "r²SCAN single point with band energies (40 atoms, 160 k-points, bands at 83 k-points, spin-polarised): 4.0 min on 16 vCPUs (AMD EPYC).", "Together these used 5.0 vCPU-hours."]}}